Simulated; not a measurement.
{"material": "amorphous Zr₇₉Nb₂₁", "nominal_atomic_percent": {"Nb": 21.0, "Zr": 79.0}, "how_its_cells_were_made": "The learned potential PET-MAD-S 1.6 cooled 6 melts of about 100 atoms (starting temperature 1800 to 2000 K) at 43 to 140 K/ps, with its pressure corrected to DFT's, to 45% of their starting temperature, and then to 300 K in a few ps. VASP, in r²SCAN at one k-point, without spin, then relaxed each glass's atoms and volume at 0 K. So fast a quench leaves more disorder than a real glass has, and the composition may really crystallise or unmix.", "cell": "Number 3 of 4. One cell's values scatter about the glass's.", "atoms_in_the_cell": {"Nb": 22, "Zr": 81}, "structure": {"method": "A learned potential's quench, relaxed in r²SCAN by VASP.", "cubic_cell_side_angstrom": 13.174, "positions_angstrom": {"Nb": [[6.53, 7.15, 7.49], [5.18, 12.93, 1.53], [4.19, 2.77, 10.16], [11.57, 3.52, 6.9], [12.71, 6.53, 10.15], [7.26, 9.24, 10.51], [10.96, 1.46, 9.01], [0.88, 3.81, 5.56], [8.68, 4.9, 0.52], [4.8, 7.84, 13.07], [0.66, 10.58, 0.45], [2.44, 1.01, 9.54], [11.72, 10.04, 1.79], [7.58, 0.87, 5.55], [9.96, 7.51, 1.54], [6.74, 12.48, 3.44], [8.67, 3.91, 11.1], [2.74, 7.97, 8.41], [10.47, 6.0, 11.9], [6.48, 3.6, 5.68], [8.15, 12.9, 0.94], [12.04, 7.76, 3.16]], "Zr": [[9.91, 11.81, 10.07], [11.13, 12.55, 0.59], [1.52, 6.54, 4.38], [10.34, 0.13, 6.47], [1.35, 7.58, 1.27], [12.95, 1.99, 1.14], [8.56, 2.64, 7.89], [2.71, 0.34, 6.62], [6.27, 6.08, 4.56], [5.26, 11.85, 6.04], [5.47, 9.7, 8.16], [5.88, 5.05, 1.65], [12.84, 0.71, 11.33], [9.84, 0.08, 3.4], [7.09, 12.06, 11.35], [12.23, 10.85, 11.31], [11.05, 7.4, 7.5], [3.14, 3.31, 7.18], [5.86, 4.57, 11.72], [1.32, 9.73, 3.29], [11.33, 10.55, 4.65], [4.46, 10.0, 11.0], [0.6, 5.8, 7.53], [11.77, 5.19, 1.46], [2.6, 5.27, 9.79], [2.54, 10.75, 8.23], [0.79, 11.35, 5.85], [3.37, 5.44, 13.02], [3.4, 9.21, 5.55], [10.3, 8.64, 10.16], [0.23, 8.5, 6.03], [3.1, 12.1, 3.66], [1.46, 4.4, 2.11], [9.86, 2.37, 1.36], [3.81, 4.25, 4.01], [3.85, 6.24, 6.65], [12.2, 8.09, 12.71], [5.48, 1.6, 7.52], [6.95, 2.17, 13.12], [10.73, 4.63, 9.2], [9.41, 10.06, 12.72], [13.09, 12.65, 3.13], [1.96, 2.62, 12.07], [1.94, 11.7, 11.16], [9.49, 2.87, 4.99], [7.28, 7.68, 2.26], [7.68, 7.22, 12.41], [5.04, 7.12, 10.14], [6.92, 1.64, 10.17], [8.88, 10.35, 2.56], [12.12, 2.75, 3.74], [9.43, 8.02, 4.74], [3.3, 10.3, 0.68], [7.12, 2.44, 2.91], [0.45, 2.99, 9.03], [13.07, 1.14, 6.28], [8.25, 6.51, 9.53], [4.4, 0.36, 12.11], [1.86, 1.72, 3.69], [11.27, 10.55, 7.64], [9.59, 1.09, 11.67], [11.65, 5.61, 4.9], [6.52, 10.17, 0.38], [9.03, 5.17, 3.2], [1.99, 0.07, 0.83], [11.64, 3.35, 11.91], [3.97, 2.49, 1.34], [6.49, 8.96, 5.24], [8.53, 9.31, 7.75], [4.75, 12.56, 9.29], [0.14, 9.06, 9.1], [0.62, 5.43, 12.38], [7.72, 12.5, 8.2], [4.01, 7.25, 2.77], [0.05, 12.61, 8.78], [6.03, 4.48, 8.54], [4.77, 1.38, 4.43], [5.2, 10.13, 2.97], [8.44, 11.2, 5.42], [8.81, 5.49, 6.58], [2.04, 8.18, 11.5]]}}, "density": {"method": "The volume that VASP's r²SCAN gave after the learned potential's quench.", "known_error": "Against 31 measured amorphous metals it was 3% high on average, and its root-mean-square error in a change was 9%.", "g_per_cm3": 6.85}, "resistivity": {"method": "Calculated by the Kubo–Greenwood formula, in r²SCAN without spin, by our plane-wave PAW DFT code, at 500 eV on a shifted 3×3×3 mesh. The formula's delta function is broadened to a half-width of 0.1 eV at 1/e of its height. The conductivity is averaged over the axes. The structure is VASP's relaxed one, with no thermal motion, so the temperature enters only by the Fermi function. Spin–orbit coupling, localisation beyond the cell, and a real sample's impurities, voids and surfaces are left out.", "known_error": "It narrowly missed our bar on 93 measured amorphous metals with under 40% of Mn, Fe and Co. It was about 10% low on average, and the root-mean-square error of the logarithm was 26% (32% among films), against 53% for one constant. By a split made afterwards, the 71 that are based on transition metals give 21% against 28%, with 83% of clearly different pairs in the right order, where our bar is 85%. All ten that measure over 300 µΩ cm came out at 0.4 to 0.7 of that. Only one of the 93 held nitrogen, and none was a boride or phosphide of an early transition metal.", "cautions": ["Some of these results are doubtful; see the notes after them."], "at_300_k_microohm_cm": 137.0, "at_other_broadenings_microohm_cm": {"0.05 eV": 142.0, "0.2 eV": 132.0, "0.4 eV": 128.0}, "notes_on_the_results": {"cautions": ["In this cell, Bragg reflections are stronger than in most of our glasses, and such partial order can lower the resistivity.", "Among the checked alloys that were calculated at 100 to 200 µΩ cm, one constant did as well as this method (22%), so a small difference from another such alloy may not be real."]}}, "density_of_states": {"method": "Our sums over the same levels, in r²SCAN without spin, by our plane-wave PAW DFT code, each broadened by exp(−x²/s²) with s = 0.15 eV, and counting both spins.", "known_error": "It wasn't checked against measurements. A measured Sommerfeld coefficient is larger than the bare one, by the electrons' coupling to vibrations and spins.", "at_the_fermi_level_per_ev_and_atom": 1.1}, "run_times": ["r²SCAN ground state and Kubo–Greenwood sums in our DFT code (103 atoms): 418 s on 16 vCPUs (AMD EPYC)."]}